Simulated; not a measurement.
{"formula": "Hf2N2S", "space_group": "P-3m1", "property": "electronic permittivity and Born charges", "method": {"name": "HSE06 perturbation theory, with the ions held, on the structure from r²SCAN", "program": "dft", "known_error": "In our tests of HSE06 on 19 crystals without moments, the electronic permittivity was typically 2% from the measured one, and at worst 35% too low."}, "notes": ["The indices and the reflectance, at normal incidence, hold well below the gap and above the vibrations, and the polarisability is by Clausius and Mossotti's relation. A single permittivity is a mean over directions, and the single index and the reflectance follow from the mean electronic permittivity. The principal indices are listed lowest first, and the birefringence is their spread.", "Tensors have x along a and y in the plane of a and b, and a Born tensor is that of the atom at its site's listed position, with a row for each direction of the field.", "The structure's stability wasn't tested in HSE06.", "The values leave out spin–orbit coupling.", "The remaining notes are on the crystal's structure and ground state.", "A real form can lie above another if it is made at high pressure or temperature. DFT can also misrank two forms, as r²SCAN puts rutile above anatase, and hcp Co above bcc.", "The gap in r²SCAN is typically 20 to 30% too narrow, by our tests."], "caution": "Some of these results are doubtful; see the notes after them.", "structure": {"cell": {"a": 3.579, "c": 6.418}, "sites": [["Hf", "2d", "1/3", "2/3", 0.2966], ["N", "2d", "1/3", "2/3", 0.6342], ["S", "1a", 0, 0, 0]], "relaxed_in": "r²SCAN", "starting_structure": "a calculated one from the Materials Project"}, "values": {"electronic_permittivity": 7.42, "refractive_index": 2.72, "principal_refractive_indices": [2.716, 2.716, 2.742], "birefringence": 0.026, "reflectance_below_the_gap": 0.214, "electronic_polarisability_Å3_per_formula_unit": 11.6, "electronic_permittivity_tensor": [[7.38, 0, 0], [0, 7.38, 0], [0, 0, 7.52]], "born_charges_e": [{"site": "Hf", "mean": 4.95, "tensor": [[4.98, 0, 0], [0, 4.98, 0], [0, 0, 4.89]]}, {"site": "N", "mean": -3.62, "tensor": [[-3.78, 0, 0], [0, -3.78, 0], [0, 0, -3.28]]}, {"site": "S", "mean": -2.66, "tensor": [[-2.39, 0, 0], [0, -2.39, 0], [0, 0, -3.21]]}]}, "ground_state": {"method": "r²SCAN", "program": "dft", "energy_above_hull_meV_per_atom": 15, "magnetic_order": "none"}, "notes_on_the_results": {"notes": ["Where the gap without exact exchange is narrow or closed, as it is here, HSE06's electronic permittivity can be far off.", "The remaining notes are on the crystal's structure and ground state.", "The crystal lies 15 meV per atom above another structure of this formula, one built by analogy with a form of Zr₂N₂S, in space group P6_3/mmc."]}, "run_times": {"this_property": ["HSE06 single point (5 atoms, 75 k-points): 8 s on 16 vCPUs (AMD EPYC).", "HSE06 DFPT permittivity and Born charges with their ground state (5 atoms, 75 k-points, 144-point k-mesh for the field's response in a reduced basis, 32-point k-mesh for the exact exchange in that response): 4.2 min on 16 vCPUs (AMD EPYC).", "Together these used 70 vCPU-minutes."]}}